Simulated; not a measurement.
{"formula": "BaTi(BO3)2", "space_group": "R-3", "property": "point defect", "of": {"defect": "Ti vacancy"}, "method": {"name": "r²SCAN supercell at one k-point, searched from several starting structures in PBEsol, corrected for its size, and set against HSE06's band edges", "program": "VASP 6.6.1, with our DFT code for the band edges and the permittivity, and pydefect 0.10.1 for the correction"}, "notes": ["Charges from +2 to −4 were calculated, in a supercell of 80 atoms whose images lie 10.1 Å apart. There, at one mean-value k-point, away from Γ, VASP relaxed 41 defect structures with PBEsol, and then, with r²SCAN, the best at each charge that the defect held. A relaxation stops, often at its first step in the second functional, once it is predicted to gain under 4 meV more in the first or 8 meV in the second, and that gain is counted. One that runs out of steps may have up to 50 meV left. The size correction (after Kumagai and Oba) uses a static permittivity of 15.0 to 17.6 by axis.", "Only the nearest neighbours are listed, so longer bonds may be left out.", "The remaining notes are on the crystal's structure and ground state.", "The gap in r²SCAN is typically 20 to 30% too narrow, by our tests."], "caution": "Some of these results are doubtful; see the notes after them.", "structure": {"cell": {"a": 5.039, "c": 16.418}, "sites": [["Ba", "3a", 0, 0, 0], ["Ti", "3b", 0, 0, 0.5], ["B", "6c", 0, 0, 0.2339], ["O", "18f", 0.0239, 0.4671, 0.9035]], "relaxed_in": "r²SCAN", "starting_structure": "a measured one from the Crystallography Open Database"}, "values": {"stable_charges": null, "transition_levels": null, "formation_energy_with_fermi_level_at_valence_band_top_eV": null, "formation_energy_with_fermi_level_in_mid_gap_eV": null}, "ground_state": {"method": "r²SCAN", "program": "our DFT code", "energy_above_hull_meV_per_atom": 0, "magnetic_order": "none"}, "notes_on_the_results": {"notes": ["The perfect crystal gains by a distortion that a defect or a carrier set off in another calculation, so it is probably unstable at 0 K, and these numbers are for the undistorted form.", "The band edges are HSE06's, by our DFT code, 4.2 eV apart. Aligned by the mean electrostatic potential, HSE06's valence-band top lies 0.79 eV below r²SCAN's, and its conduction-band bottom 0.56 eV above r²SCAN's, whose gap is 2.89 eV with the supercell's settings. Unless it is said below, a deep level stays put while those edges move, so its depth changes by that edge's shift.", "The defect's levels aren't settled, since at a charge of +2 the whole cell rearranged. Started from the same rearrangement, the perfect supercell gains nothing that matters in PBEsol, so the rearrangement is the defect's own, and reaches too far for this cell.", "The study goes on without counting those runs of the defect, so none of the numbers below is settled. That leaves no calculated state at a charge of +2, though one there may be stable. It may lie far lower, so any formation energy below may be far too high, and any charge beyond those that were calculated is a guess. As the Fermi level rises through the gap, the defect's charge goes from +1 to 0, then −2, then −4. (+1/0) lies 0.30 eV above the valence-band top and 3.93 eV below the conduction-band bottom. (0/−2) lies 1.95 eV above the valence-band top and 2.29 eV below the conduction-band bottom. It takes more than one electron at once (negative U), and there the charge −1 lies 0.44 eV higher. (−2/−4) lies 2.50 eV above the valence-band top and 1.74 eV below the conduction-band bottom. It takes more than one electron at once (negative U), and there the charge −3 lies 0.24 eV higher.", "At a charge of −4, its 6 nearest O (at first 1.95 Å away) move about 0.4 Å outwards. At a charge of −2, one O atom nearby moves 1.3 Å, and then has 1 B at 1.41 Å and 1 O at 1.47 Å, while 3 other O atoms move 0.7 to 1.1 Å. At a charge of 0, one O atom nearby moves 1.6 Å, and then has 1 B at 1.42 Å and 1 O at 1.47 Å, while 4 other O atoms move 0.8 to 1.3 Å, and 4 atoms have between them formed 2 O–O bonds of 1.47 Å. At a charge of +1, with one unpaired electron and 67% of the atoms' spin on one O, one O atom nearby moves 1.6 Å, and then has 2 O at 1.43 to 1.46 Å, while one other O atom moves 0.8 Å.", "Formation energy, not settled: 5.70 eV with the Fermi level in mid-gap (5.73 eV at the valence-band top and −2.02 eV at the conduction-band bottom), under the conditions of growth that favour the defect most, with a chemical potential, counted from the element at 0 K, of −8.05 eV for Ti, in equilibrium with O₂ gas at 1000 K and 1 bar and solid BaB₂O₄ from the Materials Project. Under the conditions that favour it least, it costs 6.00 eV more. Where the energy is below zero, the defect would form until it had moved the Fermi level.", "At a charge of −4 the defect can capture a hole from the valence-band top, which frees 2.26 eV. Its luminescence isn't settled, since its levels aren't, so these numbers are only for information. The atoms then move, by 12.1 amu^½ Å in mass-weighted distance, and give 0.82 eV to phonons, so the emission peaks at 1.44 eV. Of that relaxation, 0.45 eV is the correction for the cell's size, mostly for the ions' polarisation beyond it. The motion and its forces are only those within the cell. By the forces that set off that motion, the phonons' mean energy is 27 meV, and so the Huang–Rhys factor is 30. That makes the band 0.35 eV wide at half its height in the cold, and 0.51 eV at 300 K. The two states' parabolas cross 0.64 eV up, which is the classical barrier to capture without light. Any error in HSE06's gap passes into these energies. This capture is at the level (−3/−4), 2.26 eV above the valence-band top and 1.98 eV below the conduction-band bottom. That isn't among the levels above, since the state at a charge of −3 misses being stable by 0.24 eV where it comes nearest. In that state, with one unpaired electron and 46% of the atoms' spin on four O, its 6 nearest O (at first 1.95 Å away) move by 0.3 to 0.7 Å outwards.", "At a charge of +2, 0 and −2 at least one starting structure didn't settle, or rearranged the whole cell, and is left out. At a charge of −2 or above, the vacancy's holes can bond the anions around it in many ways. So further starting structures brought those anions together, or moved one towards the empty site. The most promising new structures, if any, were also relaxed in r²SCAN, and count where it finds them clearly lower. A still lower one isn't ruled out. Not every starting structure settled in the search for a distortion that traps a hole at a charge of −4, so a lower state at a charge of −3 may have been missed. (+1/0) lies inside r²SCAN's own valence band, and is in the gap only if it really stays put while that edge moves to HSE06's.", "These further numbers aren't settled. At a charge of −3 the search for a trapped hole found one that is bound by 2.58 eV, but without the hole that structure relaxes in PBEsol to 0.25 eV below the counted one at −4. The distortion that traps the hole costs 1.09 eV, so that its light would peak at 0.57 eV."], "on_the_method": {"known_error": "This sort of defect wasn't checked systematically, but donors' levels deeper than 0.1 eV were 0.4 eV from measured ones on average, and anion vacancies' 0.6 eV; formation energies were 0.5 eV off for Schottky and Frenkel pairs, nearly all in halides, and a like calculation of neutral oxygen vacancies was 0.8 eV off."}}, "run_times": {"this_property": ["Our DFT code, r²SCAN single point (10 atoms, 81 k-points): 4 s on 4 vCPUs (Intel Xeon 6975P-C).", "Our DFT code, HSE06 single point with band energies (10 atoms, 81 k-points, bands at 1 k-point): 4.9 min on 16 vCPUs (AMD EPYC).", "Our DFT code, r²SCAN single point with band energies (10 atoms, 196 k-points, bands at 4 k-points): 7 s on 4 vCPUs (AMD EPYC).", "Our DFT code, r²SCAN DFPT Γ-point phonons, permittivity and Born charges with their ground state (10 atoms, 162 k-points, further k-points of its own for the field's response): 4 s on one H100 GPU.", "pydefect, finite-size charge corrections, 48 runs: 2 to 5 s each on 4 vCPUs, summing to 2.2 min.", "Its runs, timed or not, include those on the perfect crystal, and any on an element, but not those behind its hull of competing phases."]}}